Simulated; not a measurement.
{"formula": "BaCa3F8", "space_group": "Pm-3m", "property": "relaxed structure and formation energy", "method": {"name": "r²SCAN", "program": "dft", "known_error": "On oxides and halides in our tests, it missed measured formation enthalpies by 0.07 eV per atom and volumes by 1% on average. Its competing phases and elements may have used any of our builds. Put on one zero, their energies agreed within 0.13 meV per atom in nine of ten, but about one magnetic run in fifty ended in another state."}, "notes": ["A learned potential took the relaxation's first steps, and DFT finished it. No distortion of lower symmetry was looked for, except any that an order of spins or orbitals brings, so the crystal may be unstable against one.", "The hull is built from a list of measured and predicted phases of these elements, in the same method. Most of those were relaxed by a learned potential and then loosely by DFT, which in a few left the potential's cell as it was.", "The formation energy is relative to bcc Ba, fcc Ca and F₂ molecules.", "Our list of phases has no other structure of this formula, so none was compared.", "The gap of a halide in r²SCAN is typically 25 to 35% too narrow, by our tests."], "structure": {"cell": {"a": 5.643}, "sites": [["Ba", "1a", 0, 0, 0], ["Ca", "3c", 0, 0.5, 0.5], ["F", "8g", 0.2632, 0.2632, 0.2632]], "relaxed_in": "r²SCAN", "before_relaxation": {"source": "a calculated one from the Alexandria database", "space_group": "Pm-3m", "cell": {"a": 5.719}, "sites": [["Ba", "1a", 0, 0, 0], ["Ca", "3c", 0, 0.5, 0.5], ["F", "8g", 0.2629, 0.2629, 0.2629]]}}, "values": {"formation_energy_eV_per_atom": -4.172, "energy_above_hull_meV_per_atom": 57, "cohesive_energy_eV_per_atom": 5.45, "band_gap_eV": 7.18, "gap_is_direct": false, "least_direct_gap_eV": 7.52, "density_g_per_cm3": 3.78, "volume_Å3_per_atom": 14.98, "magnetic_order": "none", "dimensions_of_bonding": 3, "is_polar": false, "nearest_neighbours_Å": {"Ca–F": 2.4, "Ba–F": 2.57}, "neighbours": {"Ba": "8 F at 2.57 Å [BaF₈ cube]", "Ca": "8 F at 2.40 Å [CaF₈ cube]", "F": "3 Ca at 2.40 Å and 1 Ba at 2.57 Å"}, "shortest_distances_of_other_pairs_Å": {"Ba–Ca": 3.99, "Ca–Ca": 3.99}, "lowest_mixture_of_other_formulas": [{"formula": "CaF2", "space_group": "Fm-3m", "share_of_atoms": 0.75, "formation_energy_eV_per_atom": -4.245, "structure_is_from": "the Materials Project"}, {"formula": "BaF2", "space_group": "Fm-3m", "share_of_atoms": 0.25, "formation_energy_eV_per_atom": -4.183, "structure_is_from": "the Materials Project"}], "energy_above_that_mixture_meV_per_atom": 57}, "notes_on_the_results": {"notes": ["Through its 8 F, Ba shares edges with 12 Ca. Through its 8 F, Ca shares edges with 4 Ba and 8 Ca.", "No moments survive from a start with parallel spins.", "The band gap is indirect, from M to Γ. The least direct gap lies at Γ."]}, "run_times": {"relaxation_and_ground_state": ["The learned potential PET-MAD, first guess at the structure, which DFT may not use (12 atoms): 14 s on 4 vCPUs (Intel Xeon).", "r²SCAN single point, 2 runs (12 atoms): 9 s (54 k-points, spin-polarised) and 9 s (256 k-points) on 4 vCPUs (AMD EPYC).", "r²SCAN relaxation (12 atoms, 54 k-points, 4 steps): 11 s on 4 vCPUs (AMD EPYC).", "r²SCAN single point with band energies, 2 runs (12 atoms, 54 k-points): 6 s (bands at 6 k-points) and 12 s (bands at 36 k-points) on 4 vCPUs (AMD EPYC).", "Together these used 4.1 vCPU-minutes."]}}